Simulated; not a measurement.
{"formula": "Rb3Nb(O2)4", "space_group": "I-42m", "property": "lattice thermal conductivity", "of": {"temperature_K": 300}, "method": {"name": "the phonons' Boltzmann equation with three-phonon, four-phonon and isotope scattering, and wave-like tunnelling between branches, on forces from r²SCAN", "program": "The DFT code, phono3py 4.13 and FourPhonon 1.3, with our own scripts for the force constants", "known_error": "In our tests near 300 K, some in PBEsol, crystals that were too anharmonic for this method or had imaginary modes came out at 0.3 to 4 times the measured value."}, "notes": ["The crystal is taken as perfectly ordered, and any mixing of its elements on one kind of site, as in a solid solution, would usually lower the conductivity, and greatly if their masses differ widely.", "An element's sites are numbered in the order in which the structure lists them.", "Wavevectors q are in the reciprocal axes of the conventional cell.", "The remaining notes are on the crystal's structure and ground state.", "In a wide-gap oxide of Ti, V, Nb, Ta, Mo or W, the gap in r²SCAN is typically 0 to 15% below the measured edge of absorption, by our tests."], "caution": "Some of these results are doubtful; see the notes after them.", "values": {"conductivity_W_per_m_K": null}, "structure": {"cell": {"a": 7.1, "c": 7.961}, "sites": [["Rb", "2a", 0, 0, 0], ["Rb", "4d", 0, 0.5, 0.25], ["Nb", "2b", 0, 0, 0.5], ["O", "8i", 0.1353, 0.1353, 0.3149], ["O", "8i", 0.2045, 0.2045, 0.4795]], "relaxed_in": "r²SCAN", "starting_structure": "a calculated one from the Materials Project"}, "ground_state": {"method": "r²SCAN", "program": "dft", "energy_above_hull_meV_per_atom": 79, "magnetic_order": "none"}, "notes_on_the_results": {"notes": ["The conductivity isn't settled, since the calculation gives its phonons a mean width of 8.7% of their frequencies, which is too wide for the method, whose limit is 8%. That width may be the method's error, since the crystal has stiff bonds, with phonons up to 911 cm⁻¹, and where such bonds swing, as in a molecular ion, this method can overstate four-phonon scattering. Without four-phonon scattering, whose calculated rates are unsure once they are so high, the mean width would be 4.7%. The fitted force constants give no imaginary phonon.", "The solution itself came to 0.81 W/(m K), as a mean over directions. That and the figures below may be far off, and count as no values. In our tests, crystals that were too anharmonic mostly came out at 0.4 to 0.9 times their measured conductivities, but CuI at 4 times. The force constants were fitted to the forces in 118 randomly displaced supercells, with Born charges found by perturbation theory with r²SCAN.", "By direction, the solution came to 0.81 W/(m K) in the plane of a and b, and 0.79 along c.", "The heat capacity is 1.98 MJ/(m³ K). In displacements as large as classical thermal motion's, the cubic forces are 21% of the harmonic ones. The strongest bonds set that figure, which says little of a loosely held atom. Over all the modes, most of which carry little heat, the phonons' widths are on average 8.7% of their frequencies, and would be 4.7% without four-phonon scattering. Four-phonon collisions make 27% of the scattering of those that carry the heat.", "Half of the heat is carried by phonons below 39 cm⁻¹, and nine tenths below 103, in a spectrum that reaches 911 and whose widest gap runs from 612 to 884. Half is carried by free paths of over 4.2 nm, in modes that hold 1.2% of the heat capacity. Half is carried by phonons that are faster than 1.8 km/s, and half by those that live longer than 2.4 ps. These medians follow whichever modes still carry the heat, so more scattering can raise them.", "By frequency, in steps of 50 cm⁻¹ from zero, the shares of the heat are 61, 29, 5, 0, 0 and 1%, with 5% above 300. By branch, counted from the lowest at each wavevector, the first 6 carry 19, 24, 20, 5, 8 and 5%, and the other 30 together 19%.", "These are the 8 modes with the largest shares of the heat on this mesh of 686 wavevectors, each with its number of equivalent wavevectors, its frequency, speed and lifetime, and their joint share: branch 3 at q = (1/7, 0, 1/7), ×8, 33 cm⁻¹, 3.8 km/s, 6.4 ps, 6.5%; branch 3 at q = (1/7, 0, 0), ×4, 29 cm⁻¹, 4.3 km/s, 4.1 ps, 3.3%; branch 2 at q = (1/7, 1/7, 1/7), ×8, 26 cm⁻¹, 2.4 km/s, 9.2 ps, 3.3%; branch 2 at q = (1/7, 1/7, 0), ×4, 24 cm⁻¹, 2.5 km/s, 14 ps, 3.1%; branch 1 at q = (1/7, 0, 0), ×4, 10 cm⁻¹, 1.8 km/s, 20 ps, 3.0%; branch 5 at q = (2/7, 1/7, 1/7), ×16, 62 cm⁻¹, 3.0 km/s, 2.7 ps, 2.5%; branch 2 at q = (1/7, 0, 1/7), ×8, 20 cm⁻¹, 2.3 km/s, 6.6 ps, 2.4%; branch 2 at q = (2/7, 1/7, 1/7), ×16, 35 cm⁻¹, 2.3 km/s, 4.1 ps, 2.2%. The modes nearest Γ also stand for the longer waves that the mesh misses, so their shares, and those of the lowest frequencies, depend on the mesh. The four-phonon rates are sampled at random, so the lifetime and share of a mode that is scattered mostly that way can be far off.", "It would be 31% higher without four-phonon scattering, the same with one isotope of each element, and the same by relaxation times. Tunnelling between modes gives 33% of it, or 0.27 W/(m K), which is left out of the shares of the heat above. Our own correction for the longest sound waves, which phono3py's mesh samples poorly, gives 8% of the conductivity. In grains of 100 nm, whose walls scatter every phonon, it is 0.75 W/(m K), or 93% as much. That includes 0.27 W/(m K) of tunnelling, which was calculated again with the walls' scattering added to the modes' widths. Of the heat in those grains, tunnelling aside, half is carried below 43 cm⁻¹ and nine tenths below 111, and the lowest three branches carry 60%. Tunnelling isn't calculated again for the mean values without four-phonon scattering and with one isotope of each element, but is held at 0.27 W/(m K).", "By the fitted force constants, the lowest optical mode at Γ is 42 cm⁻¹, moving the atoms mostly along c, with 74% of its kinetic energy on Rb (64% on Rb2) and 16% on O; and the lowest mode of the waves that double the cell, at the zone-boundary point q = (0, 0, 1), is 17 cm⁻¹, moving the atoms mostly along c, with 94% of its kinetic energy on Rb (94% on Rb2). Under 40 cm⁻¹ the fit can be off by tens of cm⁻¹, and can hide a weak instability. A mode can be low because its atoms are heavy, so these shares needn't show which atom is held most loosely.", "At 300 K its phonons are strongly damped. Heat then also shifts their frequencies, which is left out, and can change the value by a third or more. The widths and the four-phonon share may be too high, and the conductivity too low, since the crystal has stiff bonds, with phonons up to 911 cm⁻¹, and where such bonds swing, as in a molecular ion, this method can overstate four-phonon scattering.", "A separate calculation of its harmonic spectrum, by frozen waves, found no imaginary mode at its own wavevectors."]}, "run_times": {"this_property": ["Drawing of randomly displaced supercells: 2 s on 4 vCPUs (Intel Xeon).", "r²SCAN single point, 116 runs: from 10 s (36 atoms, 4 k-points) to 27 s (60 atoms, 4 k-points) on 4 vCPUs (AMD EPYC), summing to 35 min.", "r²SCAN single point, 6 runs: from 8 s (48 atoms, 2×2×2 k-mesh) to 12 s (60 atoms, 9 k-points) on 16 vCPUs (AMD EPYC), summing to 57 s.", "r²SCAN DFPT permittivity and Born charges with their ground state (12 atoms, 75 k-points, further k-points of its own for the field's response): 12 s on 4 vCPUs (AMD EPYC 9R45).", "phono3py and FourPhonon, phonon Boltzmann transport with three-phonon scattering and randomly sampled four-phonon processes, after a fit of force constants to given forces (12 atoms, 686 three-phonon q-points): 2.4 min on 16 vCPUs (Intel Xeon).", "Together these used 3.2 vCPU-hours."]}}